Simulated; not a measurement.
{"formula": "Tl4Sm3ErS8", "space_group": "R-3m", "property": "refractive index and optical absorption", "method": {"name": "r²SCAN+rVV10 by independent particles, moved to HSE06's gap, without excitons, local fields, phonons or spin–orbit coupling", "program": "our DFT code", "known_error": "We have no test with 4f electrons held in the core, and in our tests on 54 other crystals with direct gaps over 1.2 eV, it missed the refractive index measured below the gap by 3% on average."}, "notes": ["If p, d or f levels of Tl form a band edge, spin–orbit coupling mixes them, which can brighten a weak or forbidden transition, though not one that parity forbids, and can shrink the spread between polarisations. The 4f electrons of Sm and Er are held in the core, so every transition from or to them is missing, and the real crystal can absorb light below these onsets.", "The onsets share the error of HSE06's gap. In our tests on six semiconductors with 4f electrons in the core, HSE06's gap was narrower than the measured one, mostly an edge of absorption, by 0.35 eV on average and by up to 0.6.", "Coordinates of k are in the reciprocal axes of the conventional cell.", "The remaining notes are on the crystal's structure and ground state.", "Sm and Er are calculated as trivalent, with their 4f electrons held in the core, so those moments and levels are left out. Their PAW files are pslibrary's, regenerated with an added f projector that was set by agreement with VASP.", "Sm's empty 4f level may really lie below the conduction band, and narrow the gap.", "The gap in r²SCAN+rVV10 is typically 20 to 30% too narrow, by our tests.", "The ground state's values with spin–orbit coupling are our DFT code's without it, plus the changes that VASP finds in r²SCAN, since our DFT code can't add it with our PAW files that hold 4f electrons in the core."], "values": {"refractive_index_at_long_wavelengths": 2.59, "electronic_permittivity": 6.7, "refractive_index_at_589_nm": 2.77, "refractive_index_at_589_nm_by_polarisation": {"across c": 2.75, "along c": 2.82}, "birefringence_at_long_wavelengths": 0.058, "birefringence_at_589_nm": 0.074, "abbe_number": null, "onset_of_direct_absorption_at_1_per_μm_eV": 3.07, "onset_above_band_gap_eV": 0.95, "onset_of_direct_absorption_at_10_per_μm_eV": 3.75, "direct_absorption_at_589_nm_per_μm": 0, "efficiency_of_an_ideal_solar_cell_0.5_μm_thick_by_direct_absorption_percent": 2.9}, "structure": {"cell": {"a": 8.095, "c": 22.345}, "sites": [["Tl", "3a", 0, 0, 0], ["Tl", "9e", 0.5, 0, 0], ["Sm", "9d", 0.5, 0, 0.5], ["Er", "3b", 0, 0, 0.5], ["S", "6c", 0, 0, 0.2351], ["S", "18h", 0.163, 0.837, 0.5673]], "relaxed_in": "r²SCAN+rVV10", "starting_structure": "a calculated one from the Alexandria database"}, "ground_state": {"method": "r²SCAN+rVV10", "program": "our DFT code", "energy_above_hull_meV_per_atom": 3, "magnetic_order_without_4f_moments": "none"}, "notes_on_the_results": {"notes": ["Every transition is moved up by 0.43 eV, which makes the least direct gap 2.19 eV, as in HSE06. The band gap in HSE06 is 2.12 eV, and without phonons nothing is absorbed between the two. The calculated cell is nearly 4 copies of a smaller one, whose bands it folds together, so the least direct gap here may be an indirect gap of that smaller cell.", "The transition across r²SCAN+rVV10's least direct gap, at the zone-boundary point k = (0, 0, 1.5) in this cell's folded zone, is weak: its Kane energy 2|p|²/m is 0.02 eV, as a mean over polarisations (0.00 across c and 0.05 along c). The first transition at that point whose mean Kane energy is 1 eV or more lies 0.84 eV higher.", "Direct absorption that is under 1 per μm, but can still matter in a thick piece, begins at the least direct gap of 2.19 eV.", "Some polarisation reaches 1 per μm at 3.03 eV, and at 3.23 eV all of them do, a spread of 0.20 eV. By axis, it is first reached at 3.23 eV across c and 3.03 eV along c.", "Up to 9 eV, the mean ε₂, smoothed by 0.1 eV, has peaks of 14 at 5.1 eV and 3.4 at 8.1 eV.", "The mean index rises by 0.1589 from 656 to 486 nm, for an Abbe number of 11.2, which doesn't count, since the crystal absorbs at or near those wavelengths.", "Sunlight (AM1.5G) offers 12.1 mA/cm² above the band gap of 2.12 eV, of which a film 500 nm thick on a mirror, with no reflection at its front, absorbs 1.8 by direct transitions. With only the radiative loss of a perfect absorber with that gap, a film's efficiency would be 2.9%."]}, "run_times": {"this_property": ["Our DFT code, HSE06 single point with band energies (16 atoms, 25 k-points, bands at 3 k-points): 72 s on 16 vCPUs (AMD EPYC).", "Our DFT code, r²SCAN+rVV10 single point with independent-particle optics (16 atoms, 50 k-points, 169 bands, k·p interpolation between the k-points): 2.0 min on 4 vCPUs (Intel Xeon).", "Our DFT code, r²SCAN+rVV10 single point with independent-particle optics (16 atoms, 50 k-points, 1 k-point for the optics, 49 empty bands): 58 s on 4 vCPUs (Intel Xeon).", "Together these used 31 vCPU-minutes."]}}